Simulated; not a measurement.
{"formula": "Sc11Sb3O24", "space_group": "P1", "property": "spin–orbit splittings at the band edges", "method": {"name": "r²SCAN with spin–orbit coupling", "program": "dft", "known_error": "In our tests on 11 semiconductors with no atom heavier than tellurium, r²SCAN's split-off energies were typically 5% under the measured ones (in Carrier and Wei, arXiv:cond-mat/0403409), while its gaps are usually too narrow, and its spin splittings have had only one test against measurement (Sakano et al., arXiv:1205.3005)."}, "notes": ["The bands, and so the gap, were made self-consistent with spin–orbit coupling, with no atom moved.", "The remaining notes are on the crystal's structure and ground state.", "The gap in r²SCAN is typically 20 to 30% too narrow, by our tests."], "structure": {"cell": {"a": 7.86, "b": 7.888, "c": 7.935, "alpha": 71.56, "beta": 72.62, "gamma": 72.35}, "sites": [["Sc", "1a", 0, 0, 0], ["Sc", "1a", 0.0212, 0.7953, 0.6691], ["Sc", "1a", 0.1818, 0.3536, 0.8816], ["Sc", "1a", 0.218, 0.1567, 0.5544], ["Sc", "1a", 0.3196, 0.9736, 0.214], ["Sc", "1a", 0.5068, 0.5031, 0.4774], ["Sc", "1a", 0.5388, 0.287, 0.1694], ["Sc", "1a", 0.6856, 0.8661, 0.377], ["Sc", "1a", 0.7216, 0.6536, 0.0587], ["Sc", "1a", 0.8344, 0.4632, 0.6965], ["Sc", "1a", 0.895, 0.1862, 0.3487], ["Sb", "1a", 0.1105, 0.583, 0.2764], ["Sb", "1a", 0.4028, 0.6781, 0.8335], ["Sb", "1a", 0.6076, 0.0784, 0.7726], ["O", "1a", 0.0234, 0.3567, 0.4059], ["O", "1a", 0.0244, 0.2385, 0.7824], ["O", "1a", 0.1006, 0.1696, 0.1088], ["O", "1a", 0.1154, 0.9936, 0.4566], ["O", "1a", 0.1883, 0.8123, 0.1583], ["O", "1a", 0.2029, 0.8896, 0.781], ["O", "1a", 0.2497, 0.5113, 0.0394], ["O", "1a", 0.2905, 0.581, 0.6917], ["O", "1a", 0.3346, 0.4387, 0.3627], ["O", "1a", 0.3819, 0.2088, 0.6888], ["O", "1a", 0.4405, 0.0706, 0.364], ["O", "1a", 0.4739, 0.1585, 0.9992], ["O", "1a", 0.5187, 0.8399, 0.9004], ["O", "1a", 0.5278, 0.7498, 0.2784], ["O", "1a", 0.5973, 0.6721, 0.6063], ["O", "1a", 0.6058, 0.4923, 0.9364], ["O", "1a", 0.6953, 0.3051, 0.6351], ["O", "1a", 0.6965, 0.4086, 0.2594], ["O", "1a", 0.7481, 0.9874, 0.5529], ["O", "1a", 0.7803, 0.0863, 0.1882], ["O", "1a", 0.8282, 0.9356, 0.8676], ["O", "1a", 0.8881, 0.7168, 0.1847], ["O", "1a", 0.9379, 0.5627, 0.8614], ["O", "1a", 0.9737, 0.6612, 0.503]], "relaxed_in": "r²SCAN", "starting_structure": "a guess, made by putting other elements into another crystal's structure, and relaxing or resizing it with learned potentials"}, "values": {"r²SCAN_gap_without_the_coupling_eV": 3.65, "r²SCAN_gap_with_the_coupling_eV": 3.65, "valence_top_at": "Γ", "conduction_bottom_at": "Γ", "valence_spin_splitting_meV": 0, "valence_spin_splitting_coefficient_α_eV_Å": "under 0.05", "conduction_spin_splitting_meV": 0, "conduction_spin_splitting_coefficient_α_eV_Å": "under 0.05"}, "ground_state": {"method": "r²SCAN", "program": "dft", "energy_above_hull_meV_per_atom": 0, "magnetic_order": "none"}, "notes_on_the_results": {"notes": ["Without the coupling, neither edge is a threefold level that lies clear of the other bands, so no split-off energy is given.", "Spins at the valence edge: the band's two branches lie within 1 meV of each other. Near Γ they have no splitting that is linear in k, or one with a coefficient under 0.05 eV Å. The fit gives about 0.012, which is too small to be resolved here.", "Spins at the conduction edge: the band's two branches lie within 1 meV of each other. Near Γ they have no splitting that is linear in k, or one with a coefficient under 0.05 eV Å. The fit gives about 0.016, which is too small to be resolved here."]}, "run_times": {"this_property": ["r²SCAN+SOC single point with band energies (38 atoms, 3×3×3 k-mesh, with a search for the band edges over many further k-points): 4.0 min on 16 vCPUs (AMD EPYC)."]}}